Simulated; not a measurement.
{"subject": "A step of wet etching: the Si–H bond of Si(SiH₃)₃–H, attacked in water by OH⁻, with 2 further water molecules", "context": "The cluster is a free molecule that stands for one site of silicon, with no lattice to hold it. The etchant is met in TMAH, KOH and ammonia baths. Clusters and etchants are crossed systematically, so this needn't be a workable etch, and one step's rate isn't a film's etch rate.", "cluster_smiles": "[SiH3][Si:1]([SiH3])([SiH3])[H:2]", "etchant_smiles": "[OH-:3]", "numbered_atoms": "1 is the centre, 2 leaves it, and 3 or an atom like it attacks. Protons on N, O, S and halogens are free to move, so the names are of the starting forms.", "total_charge": -1, "method": {"search": "A learned potential (OrbMol-v2), with a correction for the solvent that we fitted to DFT, searched at random for the complexes, intermediates and saddles, with protons passing directly or by way of the other molecules. It kept only paths on which the named etchant breaks the named bond, though a water may bind the centre too, and which leave the cluster's other bonds whole. So an attack by another of the molecules, on another bond or on a capping group may be faster. Most of that search ran on a quicker network that we taught to copy the potential, which then refined the lowest. All structures are closed shells, so no path by way of radicals, or of the solid's own electrons and holes, was searched.", "structures_and_vibrations": "B3LYP-D4 in PySCF, in a C-PCM continuum of water with SMD's radii (but at least 2 Å for metals), then converged the lowest candidates, followed each saddle downhill to both its ends by relaxations in short steps, and gave the vibrations, by differences of its forces. Its basis is def2-SVP on H to F, and def2-TZVP on heavier atoms without the main groups' f functions, with diffuse functions on N, chalcogens and halogens. Every structure, vibration and energy here is from DFT or beyond. ", "energies": "Final energies are single points by PySCF, in the def2-TZVPD basis with density fitting, in SMD's continuum of water at 25 °C, with SMD18's radii for Br and I and at least 2 Å for each metal. Elements past Kr have def2's scalar-relativistic core potentials, and there is no other relativity, no spin–orbit coupling and no counterpoise correction. The second continuum is C-PCM, with 1.2 times the van der Waals radii (1.32 Å for H, and at least 2.4 Å for metals) and no surface tensions. The values in a vacuum are on the same structures. There most ions with two or more negative charges don't bind their last electrons, which only the basis holds in. CCSD(T) is a composite estimate of its basis limit in a vacuum, with ωB97M-V's solvation energy added: Hartree–Fock in quadruple zeta, MP2's correlation extrapolated from triple and quadruple zeta (both by PySCF), and Psi4's DLPNO-CCSD(T) less its local MP2 in triple zeta, with its normal cut-offs, but for a tight one on pairs and looser ones on triples. The bases are jun-cc-pV(n+d)Z for H, B to F and Al to Cl, cc-pwCVnZ for the d block, and aug-cc-pwCVnZ less its highest diffuse shell for the heavier p block, with core potentials from Cu on. The d block's outer cores and the heavier p block's d shells are correlated, and other cores are frozen. On 14 small reactions of ours, the local approximation was 0.014 eV (0.6% of their mean size) from canonical CCSD(T) on average, and at most 0.04 eV (3%), and bound every complex a little too weakly.", "charges_and_bond_orders": "Charges, Wiberg's bond orders (both in intrinsic atomic orbitals) and frontier levels are ωB97M-V's in SMD. Atoms are numbered by their lines in that point's own structure, and angles are in degrees.", "free_energies": "A free energy adds to each method's energy the zero-point and thermal terms of a rigid rotor and harmonic oscillator, with Grimme's free-rotor entropy for soft modes, at 1 mol/L. Each state is the lowest arrangement that was found for it, with no symmetry number or entropy of conformers, so values are for one bond. Changes of conformer and of hydrogen bonds, the moves of protons away from an intermediate's centre or within the reactants' and products' complexes, and a metal's uptake of water are all taken to be fast.", "barriers_and_rates": "The barrier is the largest rise in free energy along the path, from the separate reactants, their complex, or any intermediate that is reached before that rise's top. B3LYP-D4, with estimated thermal terms, judges which minima off the path are so reached. But where such a minimum seemed deep enough to raise the barrier, and its way in lay within about 30 kJ/mol of that top, ωB97M-V at 25 °C settles it for all methods. Every method's barrier is along the path that is lowest by ωB97M-V, which needn't be its own lowest. Rates are Eyring's, with no tunnelling or recrossing. The continuum is that of pure water at 25 °C at every temperature, which is a rough stand-in for a hot or concentrated bath, and its own entropy is counted in the energy. Bringing molecules together costs a gas's entropy here, so a barrier from the separate reactants probably grows too fast with temperature, by roughly 15 kJ/mol in 100 K, and these rates give no reliable activation energy."}, "known_errors": "These calculations missed their check against measurements, in every method. On 31 measured rates of molecules in water, ωB97M-V's barriers are 13 kJ/mol (17%) off on average, which is over a hundredfold in rate. It orders 49 of 53 clearly different pairs of molecules' rates rightly, but its differences are about as far off as the measured ones are large. Against 19 etch rates of Si, Ge and their compounds, each taken as one site's barrier, it's 27 kJ/mol (30%) off, and orders only 16 of 21 clear pairs rightly, so it doesn't predict selectivities. Its 22 activation energies are 30 kJ/mol (51%) too low on average. No molecule tested an oxidation, fluoride's attack on Si, or any bond of Si or Ge but Si–O, and nothing tested HfO₂, ZrO₂, a low-k film or any III–V compound but AlN. For Si–Si and Si–H bonds, ωB97M-V's barriers are 4 kJ/mol (5%) off on average against five etch rates of silicon, in baths with no oxidant. Water's own path also runs in such a bath, so a barrier above water's doesn't mean that this etchant slows the step. In our own tests, three new searches in place of the one, with an earlier and less thorough way of following them up, moved 102 barriers by 4 kJ/mol (6%) on average, 13 of them by over 10, and by at most 26. Converging and vibrating the structures again in a triple-zeta basis on every atom moved 21 smaller cases' barriers by 1.2 kJ/mol (1.4%) on average, and by at most 4. The forces leave out the grid's response. Adding it, on a finer grid, moved 34 structures' free energies by 0.3 kJ/mol on average (0.4% of a typical barrier), and by at most 3.", "separate_reactants": {"about": "The zero of every level is the cluster alone at 1 mol/L, and the etchant together with its waters at 1 mol/L, each in the continuum.", "cluster": {"centre": "Si2", "centre's_charge": -0.0, "centre's_neighbours": [{"atoms": "Si2–H8", "group": "H, which leaves", "length_ang": 1.491, "bond_order": 0.96, "charge": -0.09}, {"atoms": "Si2–Si1", "group": "SiH₃", "length_ang": 2.346, "bond_order": 1.0, "charge": 0.41, "angle_from_the_leaving_atom": 109}, {"atoms": "Si2–Si3", "group": "SiH₃", "length_ang": 2.346, "bond_order": 1.0, "charge": 0.41, "angle_from_the_leaving_atom": 109}, {"atoms": "Si2–Si4", "group": "SiH₃", "length_ang": 2.346, "bond_order": 1.0, "charge": 0.41, "angle_from_the_leaving_atom": 109}], "highest_filled_eV": -9.767, "lowest_empty_eV": 1.078}, "etchant_with_its_waters": {"molecules": "OH⁻ + 2 H₂O", "highest_filled_eV": -9.597}}, "mechanism": "associative: the centre takes a new group, and the bond breaks afterwards", "lowest_path_found": [{"point": "the reactants' complex", "molecules": "Si₄H₁₀ + OH⁻ + 2 H₂O", "free_energy_at_25_C_kJ_per_mol": {"ωB97M-V": 30.8, "PBE0-D3(BJ)": 31.8, "r²SCAN-D4": 29.6, "LC-ωPBE-D3(BJ)": 31.1, "CCSD(T)": 32.7, "ωB97M-V in C-PCM": 37.3}, "energy_without_thermal_terms_by_ωB97M-V_kJ_per_mol": -19.8, "centre": "Si2", "centre's_charge": -0.0, "centre's_neighbours": [{"atoms": "Si2–H5", "group": "H, which leaves", "length_ang": 1.488, "bond_order": 0.96, "charge": -0.09}, {"atoms": "Si2–Si1", "group": "SiH₃", "length_ang": 2.346, "bond_order": 0.99, "charge": 0.41, "angle_from_the_leaving_atom": 109}, {"atoms": "Si2–Si3", "group": "SiH₃", "length_ang": 2.346, "bond_order": 1.0, "charge": 0.4, "angle_from_the_leaving_atom": 110}, {"atoms": "Si2–Si4", "group": "SiH₃", "length_ang": 2.346, "bond_order": 1.0, "charge": 0.4, "angle_from_the_leaving_atom": 110}]}, {"point": "saddle 1", "what": "Between the two ends of its descents, Si2–O6 forms.", "unstable_mode_per_cm": "101i", "that_mode_mostly_changes": ["Si2–O6"], "free_energy_at_25_C_kJ_per_mol": {"ωB97M-V": 37.8, "PBE0-D3(BJ)": 44.7, "r²SCAN-D4": 40.9, "LC-ωPBE-D3(BJ)": 45.9, "CCSD(T)": 45.8, "ωB97M-V in C-PCM": 29.7}, "energy_without_thermal_terms_by_ωB97M-V_kJ_per_mol": -20.5, "centre": "Si2", "centre's_charge": 0.14, "centre's_neighbours": [{"atoms": "Si2–H5", "group": "H, which leaves", "length_ang": 1.548, "bond_order": 0.81, "charge": -0.24}, {"atoms": "Si2–Si1", "group": "SiH₃", "length_ang": 2.339, "bond_order": 0.98, "charge": 0.4, "angle_from_the_leaving_atom": 98}, {"atoms": "Si2–Si3", "group": "SiH₃", "length_ang": 2.339, "bond_order": 0.99, "charge": 0.4, "angle_from_the_leaving_atom": 93}, {"atoms": "Si2–Si4", "group": "SiH₃", "length_ang": 2.338, "bond_order": 0.98, "charge": 0.4, "angle_from_the_leaving_atom": 99}, {"atoms": "Si2–O6", "group": "OH", "length_ang": 2.232, "bond_order": 0.18, "charge": -0.91, "hydrogen_bonds_accepted": 2, "angle_from_the_leaving_atom": 179}]}, {"point": "intermediate 1", "what": "an adduct", "molecules": "Si₄H₁₁O⁻ + 2 H₂O", "free_energy_at_25_C_kJ_per_mol": {"ωB97M-V": 18.9, "PBE0-D3(BJ)": 24.5, "r²SCAN-D4": 23.6, "LC-ωPBE-D3(BJ)": 31.6, "CCSD(T)": 26.3, "ωB97M-V in C-PCM": 8.1}, "energy_without_thermal_terms_by_ωB97M-V_kJ_per_mol": -35.1, "centre": "Si2", "centre's_charge": 0.41, "centre's_neighbours": [{"atoms": "Si2–H5", "group": "H, which leaves", "length_ang": 1.498, "bond_order": 0.88, "charge": -0.16}, {"atoms": "Si2–Si1", "group": "SiH₃", "length_ang": 2.579, "bond_order": 0.68, "charge": 0.1, "angle_from_the_leaving_atom": 84}, {"atoms": "Si2–Si3", "group": "SiH₃", "length_ang": 2.341, "bond_order": 0.96, "charge": 0.33, "angle_from_the_leaving_atom": 119}, {"atoms": "Si2–Si4", "group": "SiH₃", "length_ang": 2.34, "bond_order": 0.96, "charge": 0.33, "angle_from_the_leaving_atom": 124}, {"atoms": "Si2–O6", "group": "OH", "length_ang": 1.847, "bond_order": 0.4, "charge": -0.89, "hydrogen_bonds_accepted": 2, "angle_from_the_leaving_atom": 92}]}, {"point": "saddle 2", "what": "Between the two ends of its descents, Si2–H5 breaks.", "unstable_mode_per_cm": "80i", "that_mode_mostly_changes": ["Si2–H5"], "free_energy_at_25_C_kJ_per_mol": {"ωB97M-V": 64.7, "PBE0-D3(BJ)": 62.1, "r²SCAN-D4": 59.6, "LC-ωPBE-D3(BJ)": 71.7, "CCSD(T)": 75.6, "ωB97M-V in C-PCM": 56.6}, "energy_without_thermal_terms_by_ωB97M-V_kJ_per_mol": 13.4, "centre": "Si2", "centre's_charge": 0.53, "centre's_neighbours": [{"atoms": "Si2–H5", "group": "H, which leaves", "length_ang": 2.299, "bond_order": 0.14, "charge": -0.43}, {"atoms": "Si2–Si1", "group": "SiH₃", "length_ang": 2.339, "bond_order": 0.95, "charge": 0.34, "angle_from_the_leaving_atom": 71}, {"atoms": "Si2–Si3", "group": "SiH₃", "length_ang": 2.339, "bond_order": 0.95, "charge": 0.34, "angle_from_the_leaving_atom": 71}, {"atoms": "Si2–Si4", "group": "SiH₃", "length_ang": 2.374, "bond_order": 0.88, "charge": 0.3, "angle_from_the_leaving_atom": 177}, {"atoms": "Si2–O6", "group": "OH", "length_ang": 1.682, "bond_order": 0.73, "charge": -0.92, "hydrogen_bonds_accepted": 0, "angle_from_the_leaving_atom": 84}]}, {"point": "intermediate 2", "what": "an intermediate with the bond broken and a new group on the centre", "molecules": "Si₄H₁₀O + H⁻ + 2 H₂O", "free_energy_at_25_C_kJ_per_mol": {"ωB97M-V": 52.1, "PBE0-D3(BJ)": 47.7, "r²SCAN-D4": 42.8, "LC-ωPBE-D3(BJ)": 56.9, "CCSD(T)": 59.3, "ωB97M-V in C-PCM": 45.8}, "energy_without_thermal_terms_by_ωB97M-V_kJ_per_mol": 10.9, "centre": "Si2", "centre's_charge": 0.53, "centre's_neighbours": [{"atoms": "Si2–H5", "group": "H, which leaves", "length_ang": 3.434, "bond_order": 0, "charge": -0.5}, {"atoms": "Si2–Si1", "group": "SiH₃", "length_ang": 2.356, "bond_order": 0.95, "charge": 0.33, "angle_from_the_leaving_atom": 85}, {"atoms": "Si2–Si3", "group": "SiH₃", "length_ang": 2.35, "bond_order": 0.97, "charge": 0.37, "angle_from_the_leaving_atom": 143}, {"atoms": "Si2–Si4", "group": "SiH₃", "length_ang": 2.357, "bond_order": 0.94, "charge": 0.34, "angle_from_the_leaving_atom": 102}, {"atoms": "Si2–O6", "group": "OH", "length_ang": 1.656, "bond_order": 0.79, "charge": -0.95, "hydrogen_bonds_accepted": 0, "angle_from_the_leaving_atom": 37}], "imaginary_modes_counted_as_real_per_cm": ["37i"]}, {"point": "saddle 3", "what": "Between the two ends of its descents, H18 moves from O6 to H5.", "unstable_mode_per_cm": "1061i", "that_mode_mostly_changes": ["H5–H18", "O6–H18"], "free_energy_at_25_C_kJ_per_mol": {"ωB97M-V": 49.0, "PBE0-D3(BJ)": 43.2, "r²SCAN-D4": 35.2, "LC-ωPBE-D3(BJ)": 54.1, "CCSD(T)": 55.0, "ωB97M-V in C-PCM": 44.2}, "energy_without_thermal_terms_by_ωB97M-V_kJ_per_mol": 15.4, "note": "By ωB97M-V, with the thermal terms, it lies under a neighbouring minimum, and so is no barrier from that side.", "centre": "Si2", "centre's_charge": 0.55, "centre's_neighbours": [{"atoms": "Si2–H5", "group": "H, which leaves", "length_ang": 3.363, "bond_order": 0, "charge": -0.42}, {"atoms": "Si2–Si1", "group": "SiH₃", "length_ang": 2.359, "bond_order": 0.94, "charge": 0.32, "angle_from_the_leaving_atom": 85}, {"atoms": "Si2–Si3", "group": "SiH₃", "length_ang": 2.353, "bond_order": 0.96, "charge": 0.35, "angle_from_the_leaving_atom": 142}, {"atoms": "Si2–Si4", "group": "SiH₃", "length_ang": 2.359, "bond_order": 0.93, "charge": 0.32, "angle_from_the_leaving_atom": 104}, {"atoms": "Si2–O6", "group": "OH", "length_ang": 1.64, "bond_order": 0.84, "charge": -1.0, "hydrogen_bonds_accepted": 0, "angle_from_the_leaving_atom": 36}], "other_changing_bonds": [{"atoms": "H5–H18", "length_ang": 1.081, "bond_order": 0.42}, {"atoms": "O6–H18", "length_ang": 1.164, "bond_order": 0.46}], "other_imaginary_modes_counted_as_real_per_cm": ["10i"]}, {"point": "the products' complex", "molecules": "Si₄H₉O⁻ + H₂ + 2 H₂O", "free_energy_at_25_C_kJ_per_mol": {"ωB97M-V": -51.2, "PBE0-D3(BJ)": -44.0, "r²SCAN-D4": -56.6, "LC-ωPBE-D3(BJ)": -44.3, "CCSD(T)": -52.7, "ωB97M-V in C-PCM": -56.9}, "energy_without_thermal_terms_by_ωB97M-V_kJ_per_mol": -85.0, "centre": "Si2", "centre's_charge": 0.59, "centre's_neighbours": [{"atoms": "Si2–H5", "group": "H₂, which leaves", "length_ang": 4.366, "bond_order": 0, "charge": 0.01}, {"atoms": "Si2–Si1", "group": "SiH₃", "length_ang": 2.364, "bond_order": 0.92, "charge": 0.3}, {"atoms": "Si2–Si3", "group": "SiH₃", "length_ang": 2.364, "bond_order": 0.92, "charge": 0.3}, {"atoms": "Si2–Si4", "group": "SiH₃", "length_ang": 2.363, "bond_order": 0.92, "charge": 0.32}, {"atoms": "Si2–O6", "group": "O", "length_ang": 1.614, "bond_order": 0.92, "charge": -1.07, "hydrogen_bonds_accepted": 2}], "imaginary_modes_counted_as_real_per_cm": ["46i"]}], "barrier": {"at_25_C_kJ_per_mol": {"ωB97M-V": 64.7, "PBE0-D3(BJ)": 62.1, "r²SCAN-D4": 59.6, "LC-ωPBE-D3(BJ)": 71.7, "CCSD(T)": 75.6, "ωB97M-V in C-PCM": 56.6}, "range_over_the_methods_kJ_per_mol": 19.0, "that_range_as_percent_of_ωB97M-V's_barrier": 29, "by_ωB97M-V_it_runs": "from the separate reactants to saddle 2", "its_parts_by_ωB97M-V_kJ_per_mol": {"energy_in_a_vacuum": -84.6, "the_continuum": 97.9, "zero_point_energy": 1.5, "thermal_enthalpy": -0.6, "minus_T_times_entropy": 50.4}, "the_same_rise_by_the_structures'_B3LYP-D4_kJ_per_mol": 82.8}, "rates": [{"celsius": 25, "barrier_by_ωB97M-V_kJ_per_mol": 64.7, "log10_of_the_rate_per_second_with_1_mol_per_L_of_etchant": {"ωB97M-V": 1.5, "PBE0-D3(BJ)": 1.9, "r²SCAN-D4": 2.4, "LC-ωPBE-D3(BJ)": 0.2, "CCSD(T)": -0.4, "ωB97M-V in C-PCM": 2.9}, "log10_of_the_dilute_rate_constant_from_the_separate_reactants_by_ωB97M-V_L_per_mol_s": 1.5}, {"celsius": 80, "barrier_by_ωB97M-V_kJ_per_mol": 74.1, "log10_of_the_rate_per_second_with_1_mol_per_L_of_etchant": {"ωB97M-V": 1.9, "PBE0-D3(BJ)": 2.3, "r²SCAN-D4": 2.7, "LC-ωPBE-D3(BJ)": 0.9, "CCSD(T)": 0.3, "ωB97M-V in C-PCM": 3.1}}], "another_path": {"mechanism": "associative: the centre takes a new group, and the bond breaks afterwards", "points": ["the reactants' complex", "saddle 1", "intermediate 1", {"point": "saddle 4", "what": "Between the two ends of its descents, Si2–H5 breaks and H19 moves from O7 to H5.", "unstable_mode_per_cm": "270i", "that_mode_mostly_changes": ["O7–H19"], "free_energy_at_25_C_kJ_per_mol": {"ωB97M-V": 72.4, "PBE0-D3(BJ)": 68.4, "r²SCAN-D4": 61.0, "LC-ωPBE-D3(BJ)": 75.3, "CCSD(T)": 84.3, "ωB97M-V in C-PCM": 69.8}, "energy_without_thermal_terms_by_ωB97M-V_kJ_per_mol": 25.0, "centre": "Si2", "centre's_charge": 0.48, "centre's_neighbours": [{"atoms": "Si2–H5", "group": "H₂, which leaves", "length_ang": 2.238, "bond_order": 0.1, "charge": -0.25}, {"atoms": "Si2–Si1", "group": "SiH₃", "length_ang": 2.35, "bond_order": 0.95, "charge": 0.36, "angle_from_the_leaving_atom": 71}, {"atoms": "Si2–Si3", "group": "SiH₃", "length_ang": 2.342, "bond_order": 0.97, "charge": 0.39, "angle_from_the_leaving_atom": 74}, {"atoms": "Si2–Si4", "group": "SiH₃", "length_ang": 2.349, "bond_order": 0.95, "charge": 0.36, "angle_from_the_leaving_atom": 72}, {"atoms": "Si2–O6", "group": "OH", "length_ang": 1.703, "bond_order": 0.67, "charge": -0.92, "hydrogen_bonds_accepted": 0, "angle_from_the_leaving_atom": 178}], "other_changing_bonds": [{"atoms": "H5–H19", "length_ang": 0.919, "bond_order": 0.61}, {"atoms": "O7–H19", "length_ang": 1.397, "bond_order": 0.29}], "other_imaginary_modes_counted_as_real_per_cm": ["21i"]}, "the products' complex"], "barrier_at_25_C_kJ_per_mol": {"ωB97M-V": 72.4, "PBE0-D3(BJ)": 68.4, "r²SCAN-D4": 61.0, "LC-ωPBE-D3(BJ)": 75.3, "CCSD(T)": 84.3, "ωB97M-V in C-PCM": 69.8}}, "net_reaction": {"about": "That bond's reaction with the neutral reagent, between separate molecules in the continuum with no explicit water, each at 1 mol/L but for water, which is pure. Against eight measured equilibria, ωB97M-V's net reactions are 28 kJ/mol (109%) too favourable for the four in which HF replaces a borate's OH, and 6 (47%) off on average for the rest.", "smiles": "O + [SiH3][SiH]([SiH3])[SiH3] >> O[Si]([SiH3])([SiH3])[SiH3] + [H][H]", "free_energy_at_25_C_kJ_per_mol": {"ωB97M-V": -34.3, "PBE0-D3(BJ)": -27.4, "r²SCAN-D4": -38.5, "LC-ωPBE-D3(BJ)": -30.3, "CCSD(T)": -31.4, "ωB97M-V in C-PCM": -41.6}, "energy_without_thermal_terms_by_ωB97M-V_kJ_per_mol": -20.8}, "starts_in_the_search": 8659, "series": ["Si–H, with H or SiH₃ on the centre, in which what changes is the number of SiH₃ groups on the centre", "Si–H, with OH or SiH₃ on the centre, in which what changes is the number of SiH₃ groups on the centre", "Si–H, with F or SiH₃ on the centre, in which what changes is the number of SiH₃ groups on the centre", "Si–H, with SiH₃ or GeH₃ on the centre, in which what changes is the number of GeH₃ groups on the centre", "M–H with three M′H₃ groups, in which what changes is the elements M and M′", "Si–H, with SiH₃ or OSiH₃ on the centre, in which what changes is the number of OSiH₃ groups on the centre", "Si(SiH₃)₃–H with each etchant"], "structures_ang": {"the separate cluster": ["Si -0.854 -2.035 -0.219", "Si -0.554 0.232 0.304", "Si -0.176 1.452 -1.663", "Si 1.281 0.477 1.745", "H 0.366 -2.557 -0.890", "H -1.093 -2.835 1.012", "H -2.010 -2.222 -1.136", "H -1.780 0.748 0.977", "H 1.048 0.942 -2.337", "H 0.017 2.896 -1.365", "H -1.322 1.314 -2.602", "H 1.491 1.907 2.096", "H 1.077 -0.292 3.001", "H 2.510 -0.028 1.078"], "the reactants' complex": ["Si 0.752 0.949 -3.094", "Si 0.262 0.219 -0.918", "Si -1.684 -1.089 -0.976", "Si 2.056 -1.072 -0.133", "H 0.066 1.404 -0.039", "O -0.570 -0.272 2.920", "O -2.537 1.074 1.933", "O 1.444 1.334 2.790", "H -0.362 1.762 -3.651", "H 0.960 -0.227 -3.980", "H 1.989 1.775 -3.115", "H -1.915 -1.786 0.315", "H -2.877 -0.262 -1.295", "H -1.535 -2.119 -2.039", "H 3.269 -0.236 0.065", "H 2.374 -2.122 -1.138", "H 1.724 -1.743 1.150", "H -0.382 -1.049 2.375", "H -1.766 0.503 2.307", "H -3.244 0.443 1.740", "H 0.645 0.686 2.817", "H 1.330 1.831 1.967"], "saddle 1": ["Si -1.907 0.457 -1.829", "Si -1.134 0.288 0.372", "Si -0.568 -1.814 1.228", "Si -0.196 2.179 1.377", "H -2.507 0.305 1.087", "O 0.848 0.217 -0.652", "O 3.012 -0.016 0.831", "O 1.166 -1.966 -2.092", "H -1.681 -0.803 -2.590", "H -1.209 1.541 -2.578", "H -3.369 0.750 -1.922", "H -0.844 -1.837 2.695", "H -1.448 -2.860 0.627", "H 0.835 -2.268 1.045", "H 0.959 1.816 2.248", "H -1.149 2.940 2.239", "H 0.321 3.141 0.362", "H 0.983 0.989 -1.222", "H 2.816 0.435 1.665", "H 2.169 0.088 0.282", "H 1.858 -2.459 -1.629", "H 1.045 -1.125 -1.546"], "intermediate 1": ["Si 1.307 -0.075 2.676", "Si 0.100 0.544 0.482", "Si 2.232 0.580 -0.483", "Si -0.901 -1.568 0.597", "H -0.371 1.727 1.271", "O -0.879 1.056 -0.998", "O -0.422 -0.471 -3.195", "O -3.565 0.703 -0.794", "H 2.028 1.117 3.254", "H 0.386 -0.462 3.807", "H 2.360 -1.154 2.747", "H 2.310 1.048 -1.902", "H 3.181 1.437 0.287", "H 2.799 -0.800 -0.467", "H -1.765 -1.679 1.809", "H -1.749 -1.995 -0.557", "H 0.169 -2.597 0.746", "H -0.752 1.988 -1.240", "H -0.578 0.105 -2.401", "H 0.436 -0.182 -3.539", "H -2.584 0.826 -0.880", "H -3.742 -0.148 -1.222"], "saddle 2": ["Si -1.326 -0.960 1.299", "Si -0.613 0.731 -0.150", "Si 0.287 -0.218 -2.089", "Si -2.531 1.971 -0.798", "H 1.194 -0.563 0.437", "O 0.275 1.978 0.546", "O 2.743 0.957 1.483", "O 2.300 -2.788 0.338", "H -0.691 -0.813 2.639", "H -0.989 -2.304 0.757", "H -2.805 -0.962 1.546", "H -0.481 0.109 -3.334", "H 1.674 0.269 -2.326", "H 0.316 -1.703 -1.991", "H -3.253 2.606 0.345", "H -2.237 3.067 -1.770", "H -3.517 1.069 -1.468", "H 1.148 1.732 0.922", "H 2.184 0.208 1.077", "H 2.717 0.790 2.438", "H 1.857 -1.885 0.378", "H 1.746 -3.292 -0.277"], "intermediate 2": ["Si -1.865 0.501 -0.115", "Si -0.001 -0.844 0.403", "Si -0.788 -3.036 0.711", "Si 0.858 -0.103 2.469", "H 1.664 1.167 -1.828", "O 1.150 -0.869 -0.788", "O -0.220 1.351 -3.485", "O 1.549 3.080 -0.210", "H -2.499 0.082 -1.395", "H -2.873 0.344 0.970", "H -1.524 1.944 -0.216", "H 0.320 -3.962 1.075", "H -1.434 -3.559 -0.524", "H -1.793 -3.064 1.809", "H 1.322 1.311 2.396", "H 2.014 -0.934 2.907", "H -0.194 -0.183 3.521", "H 1.388 0.045 -1.247", "H 0.525 1.265 -2.820", "H -0.661 0.489 -3.455", "H 1.470 2.671 0.665", "H 1.589 2.304 -0.842"], "saddle 3": ["Si -1.837 0.511 -0.106", "Si 0.043 -0.828 0.387", "Si -0.779 -3.012 0.688", "Si 0.840 -0.106 2.487", "H 1.666 1.103 -1.837", "O 1.200 -0.818 -0.775", "O -0.256 1.285 -3.509", "O 1.569 3.052 -0.191", "H -2.505 0.086 -1.367", "H -2.828 0.366 0.999", "H -1.511 1.957 -0.230", "H 0.305 -3.953 1.086", "H -1.394 -3.540 -0.562", "H -1.819 -3.041 1.755", "H 1.311 1.308 2.440", "H 1.985 -0.936 2.957", "H -0.233 -0.186 3.517", "H 1.438 0.185 -1.315", "H 0.483 1.196 -2.852", "H -0.731 0.442 -3.445", "H 1.454 2.652 0.684", "H 1.599 2.277 -0.811"], "the products' complex": ["Si 1.228 -1.329 -1.406", "Si -0.626 -0.360 -0.305", "Si -0.739 1.851 -1.134", "Si -2.513 -1.448 -1.222", "H 2.879 1.658 1.337", "O -0.548 -0.452 1.304", "O -0.437 1.835 2.606", "O 1.630 -1.523 2.327", "H 1.074 -1.220 -2.886", "H 1.379 -2.779 -1.089", "H 2.516 -0.670 -1.050", "H 0.455 2.664 -0.766", "H -1.937 2.584 -0.631", "H -0.824 1.845 -2.624", "H -2.538 -2.902 -0.887", "H -2.535 -1.339 -2.709", "H -3.792 -0.868 -0.719", "H -0.477 0.961 2.108", "H 0.456 2.167 2.436", "H 2.236 1.286 1.173", "H 0.798 -1.112 1.935", "H 2.313 -0.850 2.200"], "saddle 4": ["Si 2.604 0.733 -0.670", "Si 1.134 -1.008 -0.096", "Si -0.526 -1.304 -1.722", "Si 0.214 -0.639 2.034", "H -0.008 0.915 -0.169", "O 1.974 -2.490 -0.097", "O -1.891 2.223 -0.497", "O -3.717 0.738 0.677", "H 4.001 0.227 -0.834", "H 2.225 1.374 -1.958", "H 2.648 1.791 0.376", "H -1.886 -1.186 -1.134", "H -0.431 -2.653 -2.353", "H -0.403 -0.298 -2.810", "H 0.638 0.667 2.607", "H 0.643 -1.698 2.996", "H -1.274 -0.664 2.002", "H 2.720 -2.572 0.517", "H -0.752 1.439 -0.299", "H -1.689 3.016 0.023", "H -3.011 1.323 0.247", "H -3.212 0.067 1.160"]}, "run_times": ["search by a learned potential (OrbMol-v2) plus a model of solvation, 4 runs (8 to 22 atoms): 21 to 1,315 s each on 16 vCPUs (AMD EPYC).", "convergence of saddles, with the descents to their ends, by B3LYP-D4 in C-PCM water, in PySCF, 4 runs (22 atoms): 435 to 647 s each on 8 vCPUs (AMD EPYC, Intel Xeon).", "relaxation of the lowest candidates by B3LYP-D4 in C-PCM water, in PySCF, 4 runs (22 atoms): 294 to 330 s each on 8 vCPUs (AMD EPYC, Intel Xeon).", "vibrations by B3LYP-D4 in C-PCM water, in PySCF, 10 runs (14 to 22 atoms): 98 to 424 s each on 16 vCPUs (AMD EPYC).", "relaxation of the lowest candidates by B3LYP-D4 in C-PCM water, in PySCF, 5 runs (2 to 15 atoms): 12 to 51 s each on 4 vCPUs (AMD EPYC).", "vibrations by B3LYP-D4 in C-PCM water, in PySCF, 3 runs (2 to 8 atoms): 4 to 53 s each on 4 vCPUs (AMD EPYC).", "search by a learned potential (OrbMol-v2) plus a model of solvation, 2 runs (2 to 3 atoms): 10 to 13 s each on 4 vCPUs (AMD EPYC).", "def2-TZVPD single points in PySCF, in four functionals in SMD water, and in ωB97M-V also in C-PCM and a vacuum, 13 runs (2 to 22 atoms): 5 to 497 s each on 4 vCPUs (AMD EPYC, Intel Xeon)."]}